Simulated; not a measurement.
{"formula": "Y4ZnTe3", "space_group": "Cmmm", "property": "electron–phonon coupling and superconductivity", "method": {"name": "Harmonic phonons and their coupling to the electrons by linear response in r²SCAN, without spin–orbit coupling, and then the isotropic Eliashberg equations, with an assumed μ* of 0.13, the conventional value (arXiv:cond-mat/9604124), which we take at the phonons' root mean square energy", "program": "dft", "known_error": "In our tests on 39 superconductors it gave 0.3 to 5.5 times the measured transition temperature, and typically 1.3 times, on 20 its λ was typically 1.5 times the value inferred from experiment, and a few metals that hardly superconduct, or don't, got transitions of up to 12 K."}, "notes": ["The mesh of phonons stands for a supercell 12 Å wide. The electrons' smearing of 0.4 eV, with which the phonons were calculated, can hide a weak charge-density wave. For the sums over the Fermi surface, the phonons and their coupling were interpolated onto a much denser mesh.", "A transition temperature of zero means that none was found down to 0.1 K."], "caution": "Some of these results are doubtful; see the notes after them.", "structure": {"cell": {"a": 8.854, "b": 12.197, "c": 4.176}, "sites": [["Y", "4g", 0.2705, 0, 0], ["Y", "4j", 0, 0.2645, 0.5], ["Zn", "2c", 0.5, 0, 0.5], ["Te", "2d", 0, 0, 0.5], ["Te", "4e", 0.25, 0.25, 0]], "relaxed_in": "r²SCAN+rVV10", "starting_structure": "a calculated one from the Alexandria database"}, "values": {"electron_phonon_coupling_lambda": 0.19, "lambda_by_the_element_that_moves": {"Y": 0.09, "Zn": 0.03, "Te": 0.07}, "three_lowest_branches_share_of_lambda_percent": 21, "most_strongly_coupled_share_of_the_zone_that_gives_half_of_lambda_percent": 39, "superconducting_temperature_K": 0.0, "superconducting_temperature_at_other_mu_star_K": {"0.10": 0, "0.16": 0}, "superconducting_temperature_anisotropic_K": 0.0, "sommerfeld_coefficient_with_phonon_enhancement_mJ_per_K2_per_mol_of_formula_units": 7.1, "states_of_both_spins_at_fermi_level_per_eV_per_atom": 0.32, "plasma_energy_eV": 2.4, "root_mean_square_fermi_speed_1e6_m_per_s": 0.45, "coupling_weighted_logarithmic_mean_phonon_energy_meV": 13, "coupling_weighted_root_mean_square_phonon_energy_meV": 15, "lambda_times_mean_square_phonon_energy_meV2": 42, "phonon_energy_below_which_half_of_lambda_lies_meV": 14, "highest_phonon_energy_meV": 23}, "ground_state": {"method": "r²SCAN+rVV10", "program": "dft", "energy_above_hull_meV_per_atom": 27, "magnetic_order": "none"}, "notes_on_the_results": {"notes": ["The values aren't for the structure given, but for the one to which it relaxes again in r²SCAN without dispersion forces, where its volume is 1.4% larger.", "With an eighth of the points on the mesh for the Fermi surface, λ comes out within 1%. The full mesh's density of states is within 3% of the converged one. The phonons' own mesh wasn't refined. The phonons were calculated directly at none of the wavevectors that would double the primitive cell, so an instability there could be missed."]}, "run_times": {"this_property": ["r²SCAN single point, 2 runs (8 atoms): 10 s (54 k-points) and 26 s (384 k-points) on 4 vCPUs (Intel Xeon).", "r²SCAN relaxation (8 atoms, 168 k-points, 4 steps): 9 s on 16 vCPUs (Intel Xeon).", "r²SCAN DFPT electron–phonon coupling with its ground state, Boltzmann resistivity and Eliashberg equations (8 atoms, 243 k-points, 9-point q-mesh, 4,608-point fine k- and q-mesh): 25 min on 60 vCPUs (Intel Xeon).", "Together these used 25 vCPU-hours."]}}